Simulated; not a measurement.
{"formula": "C17H16ClNO", "space_group": "P2_1", "property": "orbital make-up of the electronic states", "method": {"name": "r²SCAN+rVV10, with Löwdin's projections of the states", "program": "our DFT code", "known_error": "In our tests on 61 crystals, our DFT code and VASP agreed within 0.05 eV on a centre and 1 point on a share nine times in ten, but another choice of orbitals often changes a share by 10 to 60% of itself, and typically moves a centre by 0.1 eV, or by 0.3 for an early metal's d and 0.7 for a metal's p."}, "notes": ["Our DFT code projects the states on free atoms' orbitals, made orthogonal by Löwdin's method, and our own script averages over energy, so counts and shares are approximate.", "A shell's centre is the mean energy of the middle 80% of its filled states, over all its element's atoms, and its marks are the means around their 10% and 90% points. Its count includes its share of the bonds, so a formally empty shell has one too.", "Energies are from the valence-band top, and states are counted down to −12 eV. A shell may have gaps between its marks, so its centre is a mean and needn't be a level. Weight in a distant band can pull a mark far out, and the centre too.", "The shares of the highest filled and the lowest empty state are means over any states that are degenerate with them. Those within 0.3 eV can differ, since a flatter band nearby can outweigh that state.", "The rest of the states lies in shells that aren't named, such as most elements' outer s, or in no orbital, as between the atoms.", "The remaining notes are on the crystal's structure and ground state.", "In a crystal of molecules, the gap in r²SCAN+rVV10 was typically 35 to 45% narrower than by G₀W₀ in our tests."], "caution": "Some of these results are doubtful; see the notes after them.", "structure": {"cell": {"a": 5.086, "b": 8.849, "c": 15.415, "beta": 94.91}, "sites": [["C", "2a", 0.0295, 0, 0.4161], ["C", "2a", 0.04, 0.3808, 0.6397], ["C", "2a", 0.0777, 0.951, 0.8576], ["C", "2a", 0.0881, 0.5535, 0.1141], ["C", "2a", 0.0922, 0.8201, 0.7148], ["C", "2a", 0.1112, 0.4561, 0.9614], ["C", "2a", 0.1112, 0.5261, 0.5118], ["C", "2a", 0.1958, 0.9527, 0.772], ["C", "2a", 0.2039, 0.5499, 0.0308], ["C", "2a", 0.2318, 0.4544, 0.8841], ["C", "2a", 0.2558, 0.2896, 0.625], ["C", "2a", 0.3238, 0.434, 0.4961], ["C", "2a", 0.3404, 0.1603, 0.6827], ["C", "2a", 0.3979, 0.3175, 0.5532], ["C", "2a", 0.4182, 0.6448, 0.0186], ["C", "2a", 0.4467, 0.5487, 0.875], ["C", "2a", 0.4597, 0.1453, 0.0585], ["H", "2a", 0.0428, 0.6191, 0.294], ["H", "2a", 0.0585, 0.8839, 0.0326], ["H", "2a", 0.074, 0.8594, 0.3053], ["H", "2a", 0.0545, 0.6184, 0.468], ["H", "2a", 0.1179, 0.3361, 0.3042], ["H", "2a", 0.1345, 0.8528, 0.8974], ["H", "2a", 0.1174, 0.7133, 0.7497], ["H", "2a", 0.1508, 0.6476, 0.1563], ["H", "2a", 0.195, 0.072, 0.4041], ["H", "2a", 0.1607, 0.3807, 0.8312], ["H", "2a", 0.198, 0.8136, 0.6561], ["H", "2a", 0.294, 0.2191, 0.0669], ["H", "2a", 0.4104, 0.9418, 0.7843], ["H", "2a", 0.4312, 0.4546, 0.4395], ["H", "2a", 0.4353, 0.7461, 0.4574], ["H", "2a", 0.4928, 0.7188, 0.0712], ["O", "2a", 0.4273, 0.6165, 0.3101], ["N", "2a", 0.149, 0.0937, 0.7247], ["Cl", "2a", 0.3993, 0.0447, 0.2212]], "relaxed_in": "r²SCAN+rVV10", "starting_structure": "a measured one from the Crystallography Open Database"}, "values": {"filled_shells": {"C 2p": {"electrons_per_atom": 2.8, "centre_eV": -4.86, "lower_mark_eV": -9.5, "upper_mark_eV": -1.2}, "H 1s": {"electrons_per_atom": 0.7, "centre_eV": -5.78, "lower_mark_eV": -10.2, "upper_mark_eV": -3.2}, "O 2p": {"electrons_per_atom": 4.7, "centre_eV": -3.09, "lower_mark_eV": -6.8, "upper_mark_eV": -0.9}, "N 2p": {"electrons_per_atom": 3.8, "centre_eV": -5.52, "lower_mark_eV": -10.2, "upper_mark_eV": -0.9}, "Cl 3p": {"electrons_per_atom": 5.1, "centre_eV": -3.41, "lower_mark_eV": -6.8, "upper_mark_eV": -1.7}}, "shares_within_0.3_eV_of_the_valence_band_top_percent": {"C 2p": 87, "Cl 3p": 9, "H 1s": 2, "O 2p": 1, "the rest": 1}, "shares_within_0.3_eV_of_the_conduction_band_bottom_percent": {"C 2p": 85, "O 2p": 4, "N 2p": 3, "H 1s": 1, "Cl 3p": 1, "the rest": 6}, "shares_of_the_highest_filled_state_percent": {"C 2p": 88, "Cl 3p": 9, "H 1s": 2, "the rest": 1}, "shares_of_the_lowest_empty_state_percent": {"C 2p": 88, "Cl 3p": 3, "H 1s": 2, "the rest": 7}}, "ground_state": {"method": "r²SCAN+rVV10", "program": "our DFT code", "energy_above_hull_meV_per_atom": 199, "magnetic_order": "none"}, "notes_on_the_results": {"notes": ["What a shell has below the lowest energy that is counted, as in the 2s bands of N, O and F, is left out, so its count can be short. That limit may run through a band here, so the marks and centres of H 1s and N 2p may depend on it."]}, "run_times": {"this_property": ["Our DFT code, r²SCAN+rVV10 single point with density of states (72 atoms, 45 k-points, 308-point k-mesh for the density of states): 2.7 min on 16 vCPUs (AMD EPYC)."]}}